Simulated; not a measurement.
{"formula": "Li2CdSiS4", "space_group": "Pmn2_1", "property": "shifts of the vibrations at Γ with pressure", "method": {"name": "harmonic modes at Γ, from force constants by perturbation theory in r²SCAN, in cells with 2% less and more volume, with the shape and atoms relaxed", "program": "The DFT code, with our own scripts for the modes and their slopes", "known_error": "In our tests on 14 insulators without moments, half of 62 measured slopes, all under 10 cm⁻¹ per GPa, were met within 0.4, and nine in ten within 1.1."}, "notes": ["A Grüneisen parameter is −d ln ν/d ln V, and a slope is that times the frequency over the bulk modulus, both at zero pressure and 0 K.", "In our tests, two codes' Grüneisen parameters differed by up to 0.15 for lines above 170 cm⁻¹, and mostly by up to 0.4 for those from 90 to 150, and none under 90 was compared. For a line near 90 cm⁻¹ that pressure softens fast, they were −5.9 and −4.4.", "Polar modes are taken at their transverse frequencies.", "The remaining notes are on the crystal's structure and ground state.", "The gap in r²SCAN is typically 20 to 30% too narrow, by our tests."], "structure": {"cell": {"a": 7.662, "b": 6.801, "c": 6.342}, "sites": [["Li", "4b", 0.2457, 0.1702, 0], ["Cd", "2a", 0, 0.3554, 0.4998], ["Si", "2a", 0, 0.6756, 1.0006], ["S", "2a", 0, 0.3761, 0.903], ["S", "2a", 0, 0.6947, 0.3361], ["S", "4b", 0.223, 0.8282, 0.8825]], "relaxed_in": "r²SCAN", "starting_structure": "a calculated one from the Open Quantum Materials Database"}, "values": {"highest_mode_slope_cm-1_per_GPa": 7.1, "highest_mode_gruneisen_parameter": 0.57, "least_gruneisen_parameter_of_modes_from_50_cm-1": -1.1, "modes": [{"frequency_cm-1": 52, "symmetry": "A2", "allowed_in": "Raman", "gruneisen_parameter": -1.0, "slope_cm-1_per_GPa": -1.2, "kinetic_energy_and_motion": "Cd 76%, S 20%"}, {"frequency_cm-1": 62, "symmetry": "A1", "allowed_in": "Raman and infrared", "gruneisen_parameter": -0.4, "slope_cm-1_per_GPa": -0.6, "kinetic_energy_and_motion": "Cd 77%, S 20%"}, {"frequency_cm-1": 72, "symmetry": "B2", "allowed_in": "Raman and infrared", "gruneisen_parameter": 0.1, "slope_cm-1_per_GPa": 0.1, "kinetic_energy_and_motion": "Cd 84%"}, {"frequency_cm-1": 79, "symmetry": "B1", "allowed_in": "Raman and infrared", "gruneisen_parameter": -0.7, "slope_cm-1_per_GPa": -1.2, "kinetic_energy_and_motion": "S 49%, Cd 41%"}, {"frequency_cm-1": 86, "symmetry": "A2", "allowed_in": "Raman", "gruneisen_parameter": -1.1, "slope_cm-1_per_GPa": -2.2, "kinetic_energy_and_motion": "S 83%, Li 17%; turns SiS₄ groups"}, {"frequency_cm-1": 95, "symmetry": "A1", "allowed_in": "Raman and infrared", "gruneisen_parameter": -0.3, "slope_cm-1_per_GPa": -0.6, "kinetic_energy_and_motion": "S 51%, Cd 34%"}, {"frequency_cm-1": 103, "symmetry": "B2", "allowed_in": "Raman and infrared", "gruneisen_parameter": -0.2, "slope_cm-1_per_GPa": -0.4, "kinetic_energy_and_motion": "S 44%, Cd 39%"}, {"frequency_cm-1": 126, "symmetry": "A1", "allowed_in": "Raman and infrared", "gruneisen_parameter": 0.3, "slope_cm-1_per_GPa": 1.0, "kinetic_energy_and_motion": "S 47%, Cd 25%, Si 24%"}, {"frequency_cm-1": 141, "symmetry": "B2", "allowed_in": "Raman and infrared", "gruneisen_parameter": 0.3, "slope_cm-1_per_GPa": 1.0, "kinetic_energy_and_motion": "S 60%, Si 22%; shifts SiS₄ groups"}, {"frequency_cm-1": 152, "symmetry": "A2", "allowed_in": "Raman", "gruneisen_parameter": 0.5, "slope_cm-1_per_GPa": 1.7, "kinetic_energy_and_motion": "S 76%, Li 15%"}, {"frequency_cm-1": 164, "symmetry": "A2", "allowed_in": "Raman", "gruneisen_parameter": 0.8, "slope_cm-1_per_GPa": 2.8, "kinetic_energy_and_motion": "S 77%"}, {"frequency_cm-1": 165, "symmetry": "B1", "allowed_in": "Raman and infrared", "gruneisen_parameter": 0.2, "slope_cm-1_per_GPa": 0.9, "kinetic_energy_and_motion": "S 79%, Li 20%; bends SiS₄ groups"}, {"frequency_cm-1": 187, "symmetry": "B1", "allowed_in": "Raman and infrared", "gruneisen_parameter": 1.33, "slope_cm-1_per_GPa": 5.7, "kinetic_energy_and_motion": "S 94%; turns SiS₄ groups"}, {"frequency_cm-1": 194, "symmetry": "A1", "allowed_in": "Raman and infrared", "gruneisen_parameter": 0.31, "slope_cm-1_per_GPa": 1.4, "kinetic_energy_and_motion": "S 70%"}, {"frequency_cm-1": 203, "symmetry": "B2", "allowed_in": "Raman and infrared", "gruneisen_parameter": 0.82, "slope_cm-1_per_GPa": 3.8, "kinetic_energy_and_motion": "S 83%; turns SiS₄ groups"}, {"frequency_cm-1": 205, "symmetry": "A2", "allowed_in": "Raman", "gruneisen_parameter": 0.79, "slope_cm-1_per_GPa": 3.7, "kinetic_energy_and_motion": "S 66%"}, {"frequency_cm-1": 210, "symmetry": "B1", "allowed_in": "Raman and infrared", "gruneisen_parameter": 0.68, "slope_cm-1_per_GPa": 3.3, "kinetic_energy_and_motion": "S 64%, Si 17%; stretches Cd–S"}, {"frequency_cm-1": 223, "symmetry": "B1", "allowed_in": "Raman and infrared", "gruneisen_parameter": 0.72, "slope_cm-1_per_GPa": 3.7, "kinetic_energy_and_motion": "S 73%, Li 16%"}, {"frequency_cm-1": 226, "symmetry": "A2", "allowed_in": "Raman", "gruneisen_parameter": 0.89, "slope_cm-1_per_GPa": 4.6, "kinetic_energy_and_motion": "S 74%, Li 15%; stretches Cd–S"}, {"frequency_cm-1": 254, "symmetry": "A1", "allowed_in": "Raman and infrared", "gruneisen_parameter": 0.75, "slope_cm-1_per_GPa": 4.3, "kinetic_energy_and_motion": "S 88%; bends SiS₄ groups"}, {"frequency_cm-1": 263, "symmetry": "B2", "allowed_in": "Raman and infrared", "gruneisen_parameter": 0.84, "slope_cm-1_per_GPa": 5.0, "kinetic_energy_and_motion": "S 84%; bends SiS₄ groups"}, {"frequency_cm-1": 273, "symmetry": "A1", "allowed_in": "Raman and infrared", "gruneisen_parameter": 0.56, "slope_cm-1_per_GPa": 3.5, "kinetic_energy_and_motion": "S 75%; bends SiS₄ groups"}, {"frequency_cm-1": 275, "symmetry": "B2", "allowed_in": "Raman and infrared", "gruneisen_parameter": 0.53, "slope_cm-1_per_GPa": 3.3, "kinetic_energy_and_motion": "S 83%; bends SiS₄ groups"}, {"frequency_cm-1": 290, "symmetry": "A1", "allowed_in": "Raman and infrared", "gruneisen_parameter": 0.73, "slope_cm-1_per_GPa": 4.8, "kinetic_energy_and_motion": "S 86%; bends SiS₄ groups"}, {"frequency_cm-1": 295, "symmetry": "B2", "allowed_in": "Raman and infrared", "gruneisen_parameter": 0.6, "slope_cm-1_per_GPa": 4.0, "kinetic_energy_and_motion": "S 88%; bends SiS₄ groups"}, {"frequency_cm-1": 340, "symmetry": "B2", "allowed_in": "Raman and infrared", "gruneisen_parameter": 1.43, "slope_cm-1_per_GPa": 11.1, "kinetic_energy_and_motion": "Li 65%, S 35%"}, {"frequency_cm-1": 344, "symmetry": "A2", "allowed_in": "Raman", "gruneisen_parameter": 2.78, "slope_cm-1_per_GPa": 21.8, "kinetic_energy_and_motion": "Li 82%, S 18%"}, {"frequency_cm-1": 345, "symmetry": "B1", "allowed_in": "Raman and infrared", "gruneisen_parameter": 2.49, "slope_cm-1_per_GPa": 19.6, "kinetic_energy_and_motion": "Li 86%"}, {"frequency_cm-1": 349, "symmetry": "A1", "allowed_in": "Raman and infrared", "gruneisen_parameter": 2.71, "slope_cm-1_per_GPa": 21.6, "kinetic_energy_and_motion": "Li 86%"}, {"frequency_cm-1": 357, "symmetry": "A1", "allowed_in": "Raman and infrared", "gruneisen_parameter": 2.22, "slope_cm-1_per_GPa": 18.1, "kinetic_energy_and_motion": "Li 78%, S 21%"}, {"frequency_cm-1": 358, "symmetry": "B2", "allowed_in": "Raman and infrared", "gruneisen_parameter": 2.47, "slope_cm-1_per_GPa": 20.2, "kinetic_energy_and_motion": "Li 87%"}, {"frequency_cm-1": 360, "symmetry": "B1", "allowed_in": "Raman and infrared", "gruneisen_parameter": 2.5, "slope_cm-1_per_GPa": 20.6, "kinetic_energy_and_motion": "Li 75%, S 25%"}, {"frequency_cm-1": 364, "symmetry": "A2", "allowed_in": "Raman", "gruneisen_parameter": 2.36, "slope_cm-1_per_GPa": 19.6, "kinetic_energy_and_motion": "Li 72%, S 28%"}, {"frequency_cm-1": 375, "symmetry": "B2", "allowed_in": "Raman and infrared", "gruneisen_parameter": 1.9, "slope_cm-1_per_GPa": 16.2, "kinetic_energy_and_motion": "Li 75%, S 25%"}, {"frequency_cm-1": 384, "symmetry": "A2", "allowed_in": "Raman", "gruneisen_parameter": 1.98, "slope_cm-1_per_GPa": 17.4, "kinetic_energy_and_motion": "Li 77%, S 23%"}, {"frequency_cm-1": 384, "symmetry": "B1", "allowed_in": "Raman and infrared", "gruneisen_parameter": 2.03, "slope_cm-1_per_GPa": 17.8, "kinetic_energy_and_motion": "Li 77%, S 23%"}, {"frequency_cm-1": 386, "symmetry": "A1", "allowed_in": "Raman and infrared", "gruneisen_parameter": 1.71, "slope_cm-1_per_GPa": 15.0, "kinetic_energy_and_motion": "Li 81%, S 18%"}, {"frequency_cm-1": 396, "symmetry": "A1", "allowed_in": "Raman and infrared", "gruneisen_parameter": 0.65, "slope_cm-1_per_GPa": 5.8, "kinetic_energy_and_motion": "S 93%; stretches Si–S symmetrically"}, {"frequency_cm-1": 425, "symmetry": "B2", "allowed_in": "Raman and infrared", "gruneisen_parameter": 1.15, "slope_cm-1_per_GPa": 11.2, "kinetic_energy_and_motion": "S 60%, Li 39%; stretches Si–S symmetrically"}, {"frequency_cm-1": 495, "symmetry": "B1", "allowed_in": "Raman and infrared", "gruneisen_parameter": 0.66, "slope_cm-1_per_GPa": 7.4, "kinetic_energy_and_motion": "Si 64%, S 35%; stretches Si–S antisymmetrically"}, {"frequency_cm-1": 506, "symmetry": "A1", "allowed_in": "Raman and infrared", "gruneisen_parameter": 0.63, "slope_cm-1_per_GPa": 7.3, "kinetic_energy_and_motion": "Si 62%, S 37%; stretches Si–S antisymmetrically"}, {"frequency_cm-1": 507, "symmetry": "A2", "allowed_in": "Raman", "gruneisen_parameter": 0.63, "slope_cm-1_per_GPa": 7.3, "kinetic_energy_and_motion": "Si 65%, S 34%; stretches Si–S antisymmetrically"}, {"frequency_cm-1": 516, "symmetry": "A1", "allowed_in": "Raman and infrared", "gruneisen_parameter": 0.64, "slope_cm-1_per_GPa": 7.5, "kinetic_energy_and_motion": "Si 65%, S 34%; stretches Si–S antisymmetrically"}, {"frequency_cm-1": 521, "symmetry": "B2", "allowed_in": "Raman and infrared", "gruneisen_parameter": 0.6, "slope_cm-1_per_GPa": 7.1, "kinetic_energy_and_motion": "Si 65%, S 34%; stretches Si–S antisymmetrically"}, {"frequency_cm-1": 540, "symmetry": "B2", "allowed_in": "Raman and infrared", "gruneisen_parameter": 0.57, "slope_cm-1_per_GPa": 7.1, "kinetic_energy_and_motion": "Si 65%, S 33%; stretches Si–S antisymmetrically"}], "bulk_modulus_GPa": 44, "percent_change_of_axes_for_1_percent_of_volume": {"a": 0.24, "b": 0.45, "c": 0.31}}, "ground_state": {"method": "r²SCAN", "program": "dft", "energy_above_hull_meV_per_atom": 0, "magnetic_order": "none"}, "notes_on_the_results": {"notes": ["A separate calculation of its harmonic spectrum, by frozen waves, found no imaginary mode at its own wavevectors."]}, "run_times": {"this_property": ["r²SCAN relaxation in a fixed cell, 6 runs (16 atoms, 120 k-points): from 13 s (1 step) to 30 s (5 steps) on 16 vCPUs (AMD EPYC), summing to 2.2 min.", "r²SCAN DFPT Γ-point phonons with their ground state, 3 runs (16 atoms, 36 k-points): 38 to 51 s each on 16 vCPUs (Intel Xeon), summing to 2.3 min.", "Together these used 73 vCPU-minutes."]}}